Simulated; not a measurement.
{"formula": "RbPbIF2", "space_group": "Cmcm", "property": "refractive index and optical absorption", "method": {"name": "r²SCAN with spin–orbit coupling, by independent particles, with the shift that would give HSE06's gap without the coupling, and without excitons, local fields or phonons", "program": "dft", "known_error": "In our tests it missed 15 measured gaps of compounds of Tl, Pb or Bi by 0.4 eV on average, mostly too low, and eight refractive indices were 4% too high."}, "notes": ["Each transition is smeared by 0.1 eV, which limits how well an onset is placed.", "In our tests on five halides of Tl or Pb, HSE06's gap with the coupling was 0.4 to 1.0 eV narrower than the measured one.", "The remaining notes are on the crystal's structure and ground state.", "Without spin–orbit coupling, the gap in r²SCAN of a halide of Tl or Pb is typically about 10% too narrow.", "With spin–orbit coupling a gap in r²SCAN is usually too narrow, so it needn't be nearer the real one than the gap without."], "structure": {"cell": {"a": 6.468, "b": 13.641, "c": 6.054}, "sites": [["Rb", "4c", 0, 0.1015, 0.25], ["Pb", "4c", 0, 0.4087, 0.25], ["I", "4c", 0, 0.7539, 0.25], ["F", "8e", 0.2932, 0, 0]], "relaxed_in": "r²SCAN", "starting_structure": "a calculated one from the Open Quantum Materials Database"}, "values": {"refractive_index_at_long_wavelengths": 1.92, "electronic_permittivity": 3.68, "refractive_index_at_589_nm": 1.99, "refractive_index_at_589_nm_by_polarisation": {"along a": 2.01, "along b": 1.96, "along c": 2.01}, "birefringence_at_long_wavelengths": 0.048, "birefringence_at_589_nm": 0.057, "abbe_number": 16, "onset_of_direct_absorption_at_1_per_μm_eV": 3.69, "onset_above_band_gap_eV": 0.03, "onset_of_direct_absorption_at_10_per_μm_eV": 3.95, "direct_absorption_at_589_nm_per_μm": 0, "efficiency_of_an_ideal_solar_cell_0.5_μm_thick_by_direct_absorption_percent": 0.6}, "ground_state": {"method": "r²SCAN", "program": "dft", "energy_above_hull_meV_per_atom": 0, "magnetic_order": "none"}, "notes_on_the_results": {"notes": ["Every transition is moved up by 0.52 eV, which without the coupling would make the least direct gap 4.33 eV, as in HSE06. The coupling narrows r²SCAN's least direct gap by 0.67 eV, to 3.14 eV, which the shift makes 3.66 eV. It narrows r²SCAN's band gap by 0.58 eV, and the same change turns the 4.23 eV in HSE06 into 3.65 eV.", "Some polarisation reaches 1 per μm at 3.66 eV, and at 3.80 eV all of them do, a spread of 0.14 eV. By axis, it is first reached at 3.66 eV along a, 3.80 eV along b and 3.75 eV along c.", "Up to 11 eV, the mean ε₂, smoothed by 0.1 eV, has peaks of 3.5 at 4.4 eV, 4.5 at 6.9 eV, 3.8 at 7.6 eV and 3.8 at 8.4 eV.", "Without the coupling, by the same functional and shift, absorption would reach 1 per μm at 4.39 eV, which is 0.16 eV above its band gap of 4.23 eV; the spread between polarisations would be 0.26 eV; the index at 589 nm would be 1.95; the Abbe number would be 20.9; a film's efficiency would be 0.0%."]}, "run_times": {"this_property": ["r²SCAN single point (10 atoms, 36 k-points): 8 s on 4 vCPUs (Intel Xeon).", "HSE06 single point with band energies (10 atoms, 3×3×3 k-mesh, bands at 7 k-points): 17 s on 16 vCPUs (Intel Xeon).", "r²SCAN+SOC single point with band energies (10 atoms, 36 k-points, with a search for the band edges over many further k-points): 9 s on 16 vCPUs (Intel Xeon).", "r²SCAN+SOC single point with independent-particle optics (10 atoms, 90 k-points, 2,430-point k-mesh for the optics, 206 bands): 8.4 min on 16 vCPUs (Intel Xeon).", "r²SCAN single point with independent-particle optics (10 atoms, 90 k-points, 2,430-point k-mesh for the optics, 103 bands): 1.8 min on 16 vCPUs (Intel Xeon).", "r²SCAN single point with independent-particle optics (10 atoms, 64 k-points, 32-point k-mesh for the optics, 103 bands, k·p interpolation between the k-points): 54 s on 4 vCPUs (Intel Xeon).", "Together these used 2.9 vCPU-hours."]}}